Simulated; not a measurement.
{"formula": "HgP2", "space_group": "R3m", "property": "spin–orbit splittings at the band edges", "method": {"name": "r²SCAN with spin–orbit coupling", "program": "dft", "known_error": "In our tests on 11 semiconductors with no atom heavier than tellurium, r²SCAN's split-off energies were typically 5% under the measured ones (in Carrier and Wei, arXiv:cond-mat/0403409), while its gaps are usually too narrow, and its spin splittings have had only one test against measurement (Sakano et al., arXiv:1205.3005)."}, "notes": ["The bands, and so the gap, were made self-consistent with spin–orbit coupling, with no atom moved.", "Coordinates of k are in the reciprocal axes of the conventional cell.", "The remaining notes are on the crystal's structure and ground state.", "Without spin–orbit coupling, a narrow gap in r²SCAN+rVV10 of a compound of Sb, Te, Hg or Tl can be too wide as well as too narrow."], "caution": "The crystal's structure or ground state is in some doubt; see the notes after the results.", "structure": {"cell": {"a": 3.263, "c": 22.164}, "sites": [["Hg", "3a", 0, 0, 0], ["P", "3a", 0, 0, 0.1975], ["P", "3a", 0, 0, 0.4753]], "relaxed_in": "r²SCAN+rVV10", "starting_structure": "a calculated one from the Alexandria database"}, "values": {"r²SCAN_gap_without_the_coupling_eV": 0.72, "r²SCAN_gap_with_the_coupling_eV": 0.67, "valence_top_at": "near k = (0.36, 0.25, 1.11)", "conduction_bottom_at": "zone-boundary point k = (0, 0.5, 1)", "valence_spin_splitting_meV": 12, "conduction_spin_splitting_meV": 0, "conduction_spin_splitting_coefficient_α_eV_Å": 0.07}, "ground_state": {"method": "r²SCAN+rVV10", "program": "dft", "energy_above_hull_meV_per_atom": 41, "magnetic_order": "none"}, "notes_on_the_results": {"notes": ["Without the coupling, neither edge is a threefold level that lies clear of the other bands, so no split-off energy is given.", "Spins at the valence edge: the band's two branches lie 12 meV apart. The edge is a valley away from the k-points at which time reversal makes them meet, so it has no linear coefficient.", "Spins at the conduction edge: the band's two branches lie within 1 meV of each other. Near the zone-boundary point k = (0, 0.5, 1) they part by 2αk, with a linear coefficient α of 0.07 eV Å roughly across [1 2 0] and next to nothing along it. The spins circle round the point at right angles to k, in Rashba's pattern. Their component along any one axis makes up at most 64% of their squared length, with each direction of k weighted by its splitting squared. By the same measure, Rashba's pattern makes up 98%. The points that are equivalent to it, or nearly, have other axes, and over them all the share is 39%.", "The remaining notes are on the crystal's structure and ground state.", "Another structure of this formula, one built by analogy with a form of CdP₂, in space group Pna2_1, lies 37 meV per atom below the crystal."]}, "run_times": {"this_property": ["r²SCAN single point, 2 runs (3 atoms): 5 s (144 k-points) and 8 s (722 k-points) on 4 vCPUs (AMD EPYC).", "r²SCAN single point with band energies, 2 runs (3 atoms, 432 k-points): 6 s (bands at 63 k-points) and 11 s (bands at 210 k-points) on 4 vCPUs (AMD EPYC).", "r²SCAN+SOC single point with band energies (3 atoms, 256 k-points, with a search for the band edges over many further k-points): 15 s on 4 vCPUs (AMD EPYC).", "Together these used 3.0 vCPU-minutes."]}}